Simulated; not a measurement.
{"formula": "Pt2SnSe3", "space_group": "P-3m1", "property": "Mössbauer parameters", "of": {"nucleus": "119Sn"}, "method": {"name": "r²SCAN", "program": "dft", "known_error": "In our tests its isomer shifts missed 27 measured ones by 0.12 mm/s on average, and its splittings were typically a quarter off, and too large for tin(II)."}, "notes": ["The parameters are for atoms at rest. Velocities are for the γ ray of 23.87 keV. The splitting has the sign of eQVzz, for the excited level's tabulated quadrupole moment Q of −132 mb (Stone, IAEA, INDC(NDS)-0833, 2021).", "The isomer shift is against CaSnO₃ or SnO₂, from the density at the nucleus by a straight line that is fitted to the measured shifts of 27 sites. How well it ranks similar crystals hasn't been tested.", "Spin–orbit coupling is left out, which can move the gradients at and beside Pt and Sn. In our tests it moved some heavy elements' by next to nothing, and Bi's in Bi₂Se₃ by over half."], "values": {"sites": {"Sn": {"isomer_shift_mm_per_s": 2.9, "quadrupole_splitting_mm_per_s": 0.5, "Vzz_1e21_V_per_m2": -6.02, "asymmetry": 0, "Vzz_axis": "along c"}}}, "structure": {"cell": {"a": 7.592, "c": 5.191}, "sites": [["Pt", "1a", 0, 0, 0], ["Pt", "3e", 0.5, 0, 0], ["Sn", "2d", "1/3", "2/3", 0.3341], ["Se", "6i", 0.1725, 0.8275, 0.7579]], "relaxed_in": "r²SCAN", "starting_structure": "a calculated one from the Alexandria database"}, "ground_state": {"method": "r²SCAN", "program": "dft", "energy_above_hull_meV_per_atom": 121, "magnetic_order": "none"}, "notes_on_the_results": {"notes": ["At Sn, a coarser mesh of k-points changes the quadrupole splitting by 0.03 mm/s.", "By Löwdin's projections, Sn's valence shell holds 1.78 s and 2.11 p electrons, of which the p orbital along the axis of Vzz holds 0.74 electrons, and the two across it 0.68 each on average. These counts move charge from anions to cations, so they compare only between sites with like neighbours, and to about 0.03 electron. In our tests an imbalance of under 0.2 electron followed the gradient poorly. In a few test crystals an s electron was worth about +3.6 mm/s of shift, and a p electron −0.4."]}, "run_times": {"this_property": ["r²SCAN single point with electric field gradients, 2 runs (12 atoms): 12 s (480 k-points) and 19 s (900 k-points) on 16 vCPUs (Intel Xeon).", "r²SCAN single point (12 atoms, 480 k-points): 21 s on 16 vCPUs (Intel Xeon).", "Together these used 14 vCPU-minutes."]}}